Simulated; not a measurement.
{"formula": "H3PO4", "space_group": "P2_1/c", "property": "relaxed structure and ground state", "method": {"name": "rev-vdW-DF2", "program": "VASP 6.6.1", "in_general": "The crystal is relaxed with density functional theory in VASP, a plane-wave PAW code, using rev-vdW-DF2, a nonlocal van der Waals functional, with spin. DFT starts from a learned potential's guess (PET-MAD or PET-OMat) where that lies near the starting structure, and from the starting structure too where the guess goes far. A few collinear magnetic orders are tried wherever a moment survives, and the relaxation keeps the starting symmetry unless such an order lowers it. All this is at 0 K, for perfectly ordered crystals, without zero-point energy, spin–orbit coupling or a Hubbard U. VASP gives the energies, forces and stresses, and our own optimiser moves the atoms and the cell, with the stress corrected for the finite cutoff."}, "structure": {"cell": {"a": 5.782, "b": 4.785, "c": 11.536, "beta": 95.39}, "sites": [["H", "4e", 0.0201, 0.1401, 0.3226], ["H", "4e", 0.2228, 0.0681, 0.9519], ["H", "4e", 0.3641, 0.0098, 0.6715], ["P", "4e", 0.2913, 0.6854, 0.8597], ["O", "4e", 0.177, 0.1096, 0.372], ["O", "4e", 0.2158, 0.683, 0.2425], ["O", "4e", 0.2212, 0.6371, 0.4653], ["O", "4e", 0.4407, 0.147, 0.6186]], "relaxed_in": "rev-vdW-DF2", "starting_structure": "a calculated one from the Materials Project", "before_relaxation": {"space_group": "P2_1/c", "cell": {"a": 5.748, "b": 4.732, "c": 11.495, "beta": 95.8}, "sites": [["H", "4e", 0.0158, 0.1349, 0.3232], ["H", "4e", 0.2243, 0.0757, 0.9522], ["H", "4e", 0.3652, 0.0075, 0.6711], ["P", "4e", 0.2914, 0.6886, 0.8609], ["O", "4e", 0.1715, 0.1027, 0.3732], ["O", "4e", 0.2171, 0.6781, 0.2443], ["O", "4e", 0.2274, 0.6299, 0.4655], ["O", "4e", 0.4427, 0.1413, 0.618]]}}, "values": {"volume_Å3_per_atom": 9.93, "density_g_per_cm3": 2.05, "formation_energy_eV_per_atom": -1.554, "band_gap_eV": 5.84, "least_direct_gap_eV": 5.84, "magnetic_order": "none"}, "notes_on_the_results": {"notes": ["Relaxed H₃PO₄: space group P2_1/c, 32 atoms in the primitive cell, 9.93 Å³ per atom, 2.05 g/cm³", "Neighbours: H1 and H3 have 1 O at 1.03 to 1.04 Å, and face 1 O at 1.51 to 1.55 Å (O–H···O 172 to 176°). H2 has 1 O at 0.99 Å, and faces 1 O at 1.80 Å (O–H···O 157°). P has 4 O (1 at 1.52, 1 at 1.56 and 2 at 1.57 Å). O1, O3 and O4 have 1 H at 0.99 to 1.04 Å and 1 P at 1.56 to 1.57 Å. O2 has 2 H at 1.51 and 1.55 Å on other atoms and 1 P at 1.52 Å.", "The strongest bonds, judged by their lengths, form separate H₃PO₄ groups, and the shortest contact between those is H–O at 1.51 Å. Between atoms other than H it is O–O at 2.54 Å.", "Formation energy: −1.554 eV per atom, from H₂ molecules, black P (space group Cmce; measured enthalpies usually start from red P or else from white P, which lies higher) and O₂ molecules.", "Magnetism: no moments survive from a start with parallel spins.", "Band gap (rev-vdW-DF2): 5.84 eV, direct, at Γ."]}, "run_times": {"this_calculation": ["The learned potential PET-MAD, first guess at the structure, which DFT may not use (32 atoms): 15 s on 4 vCPUs (Intel Xeon).", "VASP, rev-vdW-DF2 single point (32 atoms, 18 k-points, spin-polarised, light settings): 72 s on 32 vCPUs (Intel Xeon).", "The learned potential PET-OMat, finite-difference Hessian to precondition DFT's relaxation, 2 runs (32 atoms): 11 to 13 s each on 4 vCPUs (Intel Xeon).", "VASP, rev-vdW-DF2 relaxation, 2 runs (32 atoms, 5 steps): 3.3 min (18 k-points) and 9.9 min (64 k-points) on 32 vCPUs.", "VASP, rev-vdW-DF2 single point with band energies (32 atoms, 32 k-points, bands at 93 k-points): 4.2 min on 32 vCPUs (AMD EPYC).", "Together these used 10 vCPU-hours."]}}